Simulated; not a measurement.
{"formula": "Ge", "space_group": "Fd-3m", "property": "the band gap in LAK, TASK, mTASK or HLE17, semilocal stand-ins for a hybrid", "method": {"name": "a meta-GGA made for gaps, starting from the crystal as relaxed in r²SCAN", "program": "VASP 6.6.1", "settings": {"functional": "TASK"}, "run_in": "TASK", "in_general": "Each meta-GGA is self-consistent on the ground state's structure and magnetic order, without spin–orbit coupling. In our tests against measured gaps, mean errors for s–p semiconductors and wide-gap insulators were: TASK +0.1 and −0.5 eV, mTASK +0.4 and +0.5, LAK −0.2 and −2.4, HLE17 −0.3 and −1.7, and r²SCAN −0.6 and −2.5. All were low for oxides with empty d shells, and TASK averaged −0.7 in oxides and fluorides. VASP gives the levels, and our own scripts find the band edges. Any check in GPAW calls Libxc through a wrapper of our own for LAK and HLE17, and makes some of its PAW files afresh."}, "values": {"band_gap_in_TASK_in_eV": 0.74, "excess_of_the_least_direct_gap_over_the_band_gap_in_TASK_in_eV": 0}, "structure": {"origin_choice": 2, "cell": {"a": 5.673}, "sites": [["Ge", "8a", 0.125, 0.125, 0.125]], "relaxed_in": "r²SCAN", "starting_structure": "a measured one from the Crystallography Open Database"}, "notes_on_the_results": {"notes": ["Band gap in TASK, by VASP, on the structure that r²SCAN gave: 0.74 eV, direct, at Γ.", "Band gap in r²SCAN itself, by our DFT code in the ground state: 0.37 eV, direct, at Γ."]}, "run_times": {"this_calculation": ["VASP, TASK ground state and band-edge search (2 atoms, 7×7×7 k-mesh): 37 s on 16 vCPUs (AMD EPYC)."]}}